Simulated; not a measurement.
{"molecule": "Mo(NtBu)(NH2)2", "what": "How diamido(tert-butylimido)molybdenum ionises, takes up an electron and breaks into ions, in the gas", "formula": "C4H13MoN3", "ligands": {"NtBu": "tert-butylimido", "NH2": "amido"}, "about": "Each species is calculated as one molecule in vacuum, in its lowest form found. Molecules are chosen to fill series, and some have never been made.", "series": ["The ions of Mo(NtBu)X2, in the gas", "The ions of Mo(NtBu)ₙ(NH2)2, in the gas", "The ions of Mo(NtBu)(NH2)ₙ, in the gas", "Ions by the loss of NtBu from Mo(NtBu)X2, in the gas", "Ions by the loss of NtBu from Mo(NtBu)(NH2)ₙ, in the gas", "Ions by the loss of X from Mo(NtBu)X2, in the gas", "Ions by the loss of NH2 from Mo(NtBu)ₙ(NH2)2, in the gas"], "method": {"program": "PySCF 2.15.1, with density fitting. Our own code converges most of its orbitals, by direct minimisation, moves the atoms, and does some of its sums in a faster order.", "structures": "Relaxed in ωB97X-D3(BJ) and def2-TZVP (def2-SVP on C and H past 12 atoms), with core potentials beyond Kr, and with diffuse s and p functions for an anion. Differences of its forces gave the harmonic vibrations. Hirshfeld's charges and spins rest on spherical, spin-restricted Hartree–Fock atoms in their ground configurations, with fractional fillings.", "search": "A neutral's shapes, conformers and spins were searched with the learned potential OrbMol-v2, and then with DFT. Each ion was relaxed in its likely spins, first in def2-SVP, from the neutral's structure, from forms that the potential proposed and, with up to 8 atoms, from stretched and bent ones. It's the lowest form that any start reached, even if its bonds changed. Other isomers weren't searched for, and may lie lower.", "energies": "Differences of single points on those structures, with all electrons and scalar relativity (X2C), in x2c-TZVPPall with diffuse s, p and d functions (on H, x2c-TZVPall with a diffuse s). Each electronic state is the lowest found in ωB97X-D3(BJ), and the other methods start from it. Open shells are unrestricted, and so is a singlet where that was found to lower it. The main method is ωB97M-V, whose VV10 term is added after convergence, and B2GP-PLYP is a double hybrid. Each species has the spin that is lowest in ωB97M-V, unless all three other functionals put another lower. PBE0, and r²SCAN more so, tend to spread a hole or an extra electron too widely, which makes such ions too stable. An anion counts only if it holds its electron, in ωB97M-V and at its own structure, since the energy of one that doesn't depends on the basis.", "shared_terms": "Every method's value includes the same spin–orbit shift, from two-component X2C with Boettger's screening, in a split-valence basis, with 30% exact and 70% non-collinear Slater exchange, whose spin part is scaled where a transition metal's spin would otherwise change. In tests that scaling itself lowered a state by up to 0.14 eV (2% of an ionisation energy), and which states had it isn't recorded. The shift can also miss much of a degenerate level's lowering, which matters most in small radicals of heavy metals. Adiabatic values and thresholds are for 0 K, with the same unscaled zero-point energies. Vertical ones have none. An affinity is positive where the anion lies below the neutral.", "neutrals_whose_search_was_refined_in_PBE0-D3(BJ)_in_dft": ["NH2"]}, "checks_against_measurements": ["On 24 measured vertical ionisation energies of transition metals' compounds (d⁰ and d¹⁰ halides and oxides, metallocenes and two carbonyls), ωB97M-V is off by a mean of 0.22 eV (2.3%), which passes the limit of 5% that was set beforehand, as do its trends. It had no case like this one, so this counts as unchecked.", "On 23 measured adiabatic ionisation energies of transition metals' compounds (small oxides, carbonyls, Cp compounds and three monofluorides), ωB97M-V is off by a mean of 0.22 eV (2.9%), which passes the limit of 5% that was set beforehand, as do its trends. It had no case like this one, so this counts as unchecked.", "On 36 measured adiabatic electron affinities of transition metals' compounds (mostly oxides and carbonyls, with only two halides), ωB97M-V is off by a mean of 0.20 eV (9.8%), which passes the limit of 12% that was set beforehand, as do its trends. It had no case like this one, so this counts as unchecked.", "On 14 measured vertical detachment energies (two thirds of them of metal halides' closed-shell anions), ωB97M-V is off by a mean of 0.13 eV (2.7%), but that is too few to judge. It gave no value for 1 more. Its mean signed error is -2.0%, and its largest is 0.22 eV. Its differences between related molecules are 17% off, and 5 of the 5 that are clearly not zero have the right sign. The other methods' mean errors are PBE0-D3(BJ) 11.1% on 14, r²SCAN-D4 15.0% on 14, B2GP-PLYP-D3(BJ) 5.4% on 14, CCSD(T) 1.2% on 14.", "On 16 measured thresholds of dissociative ionisation (of halomethanes, three hydrides and three carbonyls), ωB97M-V is off by a mean of 0.25 eV (2.1%), which passes the limit of 3% that was set beforehand, as do its trends. It had no case like this one, so this counts as unchecked.", "Vertical affinities and the other thresholds have no check of their own."], "check_of_the_search": "120 of these molecules, of up to 25 atoms, were drawn at random and calculated again from other starts, with twice the search. Of 63 main-group ones, 59 kept their ionisation energies and adiabatic affinity within 0.05 eV (about 0.5% of an ionisation energy), and in 1 a value changed by over 0.2 eV or only one search found the ion. Of 57 with a transition metal, 54 kept their ionisation energies and adiabatic affinity within 0.05 eV (about 0.5% of an ionisation energy), and in none a value changed by over 0.2 eV or only one search found the ion.", "check_in_a_second_code": "Psi4 1.11 repeated ωB97M-V's single points for 56 small molecules drawn at random, from its own first guess and with no search for the electronic state. Of 99 adiabatic ionisation energies and affinities, 88 agree within 0.02 eV (about 0.2% of an ionisation energy, or 1% of an affinity), and 9 differ by over 0.1 eV. In 8 of those Psi4's total energies are the higher, as they would be if it stopped in a higher state. The median difference is 0.3 meV. ", "doubts": ["Some of these results are doubtful; see the notes after them."], "ionisation": {"vertical_ionisation_energy": {"eV": {"ωB97M-V": 6.19, "PBE0-D3(BJ)": 5.9, "r²SCAN-D4": 5.75, "B2GP-PLYP-D3(BJ)": 6.04}, "agreement": "They agree on its sign, and span 0.44 eV (7% of ωB97M-V's).", "of_which_eV": {"spin–orbit": 0.01}}, "adiabatic_ionisation_energy": {"eV": {"ωB97M-V": 6.16, "PBE0-D3(BJ)": 5.89, "r²SCAN-D4": 5.76, "B2GP-PLYP-D3(BJ)": 5.99}, "agreement": "They agree on its sign, and span 0.40 eV (6% of ωB97M-V's).", "of_which_eV": {"zero-point": 0.04, "spin–orbit": 0.01}}, "the_ion's_relaxation_from_the_neutral's_structure_in_ωB97M-V_eV": -0.06, "the_orbital_that_is_emptied_in_ωB97M-V": {"percent_on": {"Mo 4d": 70, "Mo 5s": 24}, "rms_radius_Å": 1.5, "without_that_electron_it_is_a": "doublet"}}, "attachment": {"adiabatic_electron_affinity": {"eV": {"ωB97M-V": 0.77, "PBE0-D3(BJ)": 0.77, "r²SCAN-D4": 0.78, "B2GP-PLYP-D3(BJ)": 0.67}, "agreement": "They agree on its sign, and span 0.11 eV (14% of ωB97M-V's).", "of_which_eV": {"zero-point": 0.1, "spin–orbit": 0.0}}, "anion's_vertical_detachment_energy": {"eV": {"ωB97M-V": 0.8, "PBE0-D3(BJ)": 0.61, "r²SCAN-D4": 0.64, "B2GP-PLYP-D3(BJ)": 0.92}, "agreement": "They agree on its sign, and span 0.31 eV (39% of ωB97M-V's).", "of_which_eV": {"spin–orbit": 0.0}}, "the_extra_electron's_orbital_in_the_relaxed_anion_in_ωB97M-V": {"percent_on": {"Mo 4d": 63, "Mo 5s": 34}, "rms_radius_Å": 1.8, "without_that_electron_it_is_a": "triplet"}, "notes": ["At the neutral's structure, Mo(NtBu)(NH2)2⁻ isn't bound in these calculations, so no vertical affinity is given."]}, "breaking": {"a_threshold_is": "The least energy that an electron has to bring, for two parts at rest in their lowest forms. An ion can appear later than that, since no barrier or rate of breaking is calculated, and attachment happens only at the molecule's resonances, which aren't calculated either. A negative threshold means that the step gives out energy. To break a bond into neutrals or an ion pair, an electron usually has to excite the molecule first, which can take several eV more than the energy given. Only the breaks that are listed were calculated, and another, such as one within a ligand or the loss of H2 or HX, may need less.", "breaks": [{"parts": [{"species": "Mo(NH2)2", "name": "diamidomolybdenum", "spins": {"Mo(NH2)2": "quintet", "Mo(NH2)2⁺": "quartet", "Mo(NH2)2⁻": "quartet"}, "in_ωB97M-V_eV": {"adiabatic ionisation energy": 6.84, "adiabatic electron affinity": 0.54}}, {"species": "NtBu", "name": "tert-butylnitrene", "spins": {"NtBu": "triplet", "NtBu⁺": "doublet", "NtBu⁻": "doublet"}, "in_ωB97M-V_eV": {"adiabatic ionisation energy, to NtBu⁺ (rearranged)": 6.0, "adiabatic electron affinity": 0.28}, "notes": ["NtBu⁺ has 1 stretched or broken C–C bond (2.60 Å) and 1 new C–N contact at a bonding distance (1.42 Å)."]}], "thresholds": [{"bond dissociation energy at 0 K": "Mo(NtBu)(NH2)2 → Mo(NH2)2 + NtBu", "eV": {"ωB97M-V": 4.45, "PBE0-D3(BJ)": 4.2, "r²SCAN-D4": 4.29, "B2GP-PLYP-D3(BJ)": 4.99}, "agreement": "They agree on its sign, and span 0.79 eV (18% of ωB97M-V's).", "of_which_eV": {"zero-point": -0.11, "spin–orbit": 0.01}}, {"dissociative ionisation": "e⁻ + Mo(NtBu)(NH2)2 → Mo(NH2)2⁺ + NtBu + 2 e⁻", "eV": {"ωB97M-V": 11.29, "PBE0-D3(BJ)": 11.01, "r²SCAN-D4": 11.08, "B2GP-PLYP-D3(BJ)": 11.78}, "agreement": "They agree on its sign, and span 0.77 eV (7% of ωB97M-V's).", "of_which_eV": {"zero-point": -0.09, "spin–orbit": 0.01}, "dissociation_energy_of_Mo(NtBu)(NH2)2⁺_into_these_in_ωB97M-V_eV": 5.13}, {"dissociative ionisation": "e⁻ + Mo(NtBu)(NH2)2 → Mo(NH2)2 + NtBu⁺ (rearranged) + 2 e⁻", "eV": {"ωB97M-V": 10.45, "PBE0-D3(BJ)": 10.12, "r²SCAN-D4": 10.19, "B2GP-PLYP-D3(BJ)": 10.99}, "agreement": "They agree on its sign, and span 0.87 eV (8% of ωB97M-V's).", "of_which_eV": {"zero-point": -0.11, "spin–orbit": 0.01}, "dissociation_energy_of_Mo(NtBu)(NH2)2⁺_into_these_in_ωB97M-V_eV": 4.29}, {"dissociative attachment": "e⁻ + Mo(NtBu)(NH2)2 → Mo(NH2)2⁻ + NtBu", "eV": {"ωB97M-V": 3.91, "PBE0-D3(BJ)": 3.9, "r²SCAN-D4": 4.04, "B2GP-PLYP-D3(BJ)": 4.57}, "agreement": "They agree on its sign, and span 0.67 eV (17% of ωB97M-V's).", "of_which_eV": {"zero-point": -0.15, "spin–orbit": 0.01}, "dissociation_energy_of_Mo(NtBu)(NH2)2⁻_into_these_in_ωB97M-V_eV": 4.68}, {"dissociative attachment": "e⁻ + Mo(NtBu)(NH2)2 → Mo(NH2)2 + NtBu⁻", "eV": {"ωB97M-V": 4.17, "PBE0-D3(BJ)": 3.99, "r²SCAN-D4": 4.01, "B2GP-PLYP-D3(BJ)": 4.74}, "agreement": "They agree on its sign, and span 0.75 eV (18% of ωB97M-V's).", "of_which_eV": {"zero-point": -0.19, "spin–orbit": 0.01}, "dissociation_energy_of_Mo(NtBu)(NH2)2⁻_into_these_in_ωB97M-V_eV": 4.94}, {"ion pair": "e⁻ + Mo(NtBu)(NH2)2 → Mo(NH2)2⁻ + NtBu⁺ (rearranged) + e⁻", "eV": {"ωB97M-V": 9.91, "PBE0-D3(BJ)": 9.82, "r²SCAN-D4": 9.94, "B2GP-PLYP-D3(BJ)": 10.57}, "agreement": "They agree on its sign, and span 0.75 eV (8% of ωB97M-V's).", "of_which_eV": {"zero-point": -0.15, "spin–orbit": 0.01}}]}, {"parts": [{"species": "Mo(NtBu)(NH2)", "name": "amido(tert-butylimido)molybdenum", "spins": {"Mo(NtBu)(NH2)": "quartet", "Mo(NtBu)(NH2)⁺": "triplet", "Mo(NtBu)(NH2)⁻": "triplet"}, "in_ωB97M-V_eV": {"adiabatic ionisation energy": 6.58, "adiabatic electron affinity": 0.9}}, {"species": "NH2", "name": "amino radical", "spins": {"NH2": "doublet", "NH2⁺": "triplet", "NH2⁻": "singlet"}, "in_ωB97M-V_eV": {"adiabatic ionisation energy": 11.11, "adiabatic electron affinity": 0.67}}], "thresholds": [{"bond dissociation energy at 0 K": "Mo(NtBu)(NH2)2 → Mo(NtBu)(NH2) + NH2", "eV": {"ωB97M-V": 3.5, "PBE0-D3(BJ)": 3.21, "r²SCAN-D4": 3.2, "B2GP-PLYP-D3(BJ)": 3.64}, "agreement": "They agree on its sign, and span 0.44 eV (13% of ωB97M-V's).", "of_which_eV": {"zero-point": -0.19, "spin–orbit": 0.01}}, {"dissociative ionisation": "e⁻ + Mo(NtBu)(NH2)2 → Mo(NtBu)(NH2)⁺ + NH2 + 2 e⁻", "eV": {"ωB97M-V": 10.08, "PBE0-D3(BJ)": 9.73, "r²SCAN-D4": 9.68, "B2GP-PLYP-D3(BJ)": 10.21}, "agreement": "They agree on its sign, and span 0.53 eV (5% of ωB97M-V's).", "of_which_eV": {"zero-point": -0.16, "spin–orbit": 0.01}, "dissociation_energy_of_Mo(NtBu)(NH2)2⁺_into_these_in_ωB97M-V_eV": 3.92}, {"dissociative ionisation": "e⁻ + Mo(NtBu)(NH2)2 → Mo(NtBu)(NH2) + NH2⁺ + 2 e⁻", "eV": {"ωB97M-V": 14.6, "PBE0-D3(BJ)": 14.31, "r²SCAN-D4": 14.29, "B2GP-PLYP-D3(BJ)": 14.72}, "agreement": "They agree on its sign, and span 0.43 eV (3% of ωB97M-V's).", "of_which_eV": {"zero-point": -0.25, "spin–orbit": 0.01}, "dissociation_energy_of_Mo(NtBu)(NH2)2⁺_into_these_in_ωB97M-V_eV": 8.44}, {"dissociative attachment": "e⁻ + Mo(NtBu)(NH2)2 → Mo(NtBu)(NH2)⁻ + NH2", "eV": {"ωB97M-V": 2.6, "PBE0-D3(BJ)": 2.62, "r²SCAN-D4": 2.68, "B2GP-PLYP-D3(BJ)": 2.85}, "agreement": "They agree on its sign, and span 0.25 eV (10% of ωB97M-V's).", "of_which_eV": {"zero-point": -0.23, "spin–orbit": 0.0}, "dissociation_energy_of_Mo(NtBu)(NH2)2⁻_into_these_in_ωB97M-V_eV": 3.37}, {"dissociative attachment": "e⁻ + Mo(NtBu)(NH2)2 → Mo(NtBu)(NH2) + NH2⁻", "eV": {"ωB97M-V": 2.83, "PBE0-D3(BJ)": 2.67, "r²SCAN-D4": 2.67, "B2GP-PLYP-D3(BJ)": 2.99}, "agreement": "They agree on its sign, and span 0.32 eV (11% of ωB97M-V's).", "of_which_eV": {"zero-point": -0.2, "spin–orbit": 0.01}, "dissociation_energy_of_Mo(NtBu)(NH2)2⁻_into_these_in_ωB97M-V_eV": 3.59}, {"ion pair": "e⁻ + Mo(NtBu)(NH2)2 → Mo(NtBu)(NH2)⁺ + NH2⁻ + e⁻", "eV": {"ωB97M-V": 9.41, "PBE0-D3(BJ)": 9.19, "r²SCAN-D4": 9.15, "B2GP-PLYP-D3(BJ)": 9.56}, "agreement": "They agree on its sign, and span 0.41 eV (4% of ωB97M-V's).", "of_which_eV": {"zero-point": -0.17, "spin–orbit": 0.01}}]}], "notes": ["In ωB97M-V the lowest dissociative ionisation here is e⁻ + Mo(NtBu)(NH2)2 → Mo(NtBu)(NH2)⁺ + NH2 + 2 e⁻, at 10.08 eV. It's the lowest in the other methods too.", "In ωB97M-V the lowest dissociative attachment here is e⁻ + Mo(NtBu)(NH2)2 → Mo(NtBu)(NH2)⁻ + NH2, at 2.60 eV. It's the lowest in the other methods too."]}, "structures": [{"species": "Mo(NtBu)(NH2)2", "spin": "singlet", "spins_relaxed": ["singlet", "triplet"], "electronic_energies_of_other_low_spins_over_this_one_eV": {"triplet": {"ωB97M-V": 0.01, "PBE0-D3(BJ)": -0.17, "r²SCAN-D4": -0.14, "B2GP-PLYP-D3(BJ)": 0.16}}, "starts_relaxed": {"by the learned potential": 66, "by DFT": 4}, "in_ωB97X-D3(BJ)": {"parts": [{"part": "Mo", "count": 1, "Hirshfeld_charge_e": 0.46}, {"part": "NtBu", "count": 1, "distances_Å": {"Mo–N": 1.683}, "Hirshfeld_charge_e": -0.18}, {"part": "NH2", "count": 2, "distances_Å": {"Mo–N": 1.943}, "Hirshfeld_charge_e": -0.14}], "angles_degrees": {"N–Mo–N": [112, 113, 135]}, "zero_point_energy_eV": 4.822, "atoms_Å": "Mo 0.000 0.000 0.000; C 3.709 0.999 -0.664; C 2.466 1.874 -0.464; C 2.620 2.760 0.778; C 2.192 2.728 -1.708; N 1.329 0.999 -0.263; H 3.584 0.351 -1.545; H 3.871 0.358 0.215; H 4.602 1.628 -0.814; H 1.712 3.363 0.932; H 3.478 3.442 0.664; H 2.783 2.139 1.672; H 2.060 2.086 -2.592; H 3.033 3.416 -1.895; H 1.274 3.319 -1.572; N -0.290 -1.255 -1.454; H -1.038 -1.937 -1.481; H 0.266 -1.337 -2.294; N -0.889 0.375 1.686; H -1.706 -0.115 2.030; H -0.618 1.080 2.356"}}, {"species": "Mo(NtBu)(NH2)2⁺", "spin": "doublet", "⟨S²⟩_in_ωB97M-V": 0.76, "starts_relaxed": {"by the learned potential": 34, "by DFT": 3}, "in_ωB97X-D3(BJ)": {"parts": [{"part": "Mo", "count": 1, "Hirshfeld_charge_e": 0.88, "Hirshfeld_spin": 1.01}, {"part": "NtBu", "count": 1, "distances_Å": {"Mo–N": 1.664}, "Hirshfeld_charge_e": 0.1, "Hirshfeld_spin": -0.03}, {"part": "NH2", "count": 2, "distances_Å": {"Mo–N": 1.909}, "Hirshfeld_charge_e": 0.01, "Hirshfeld_spin": 0.01}], "angles_degrees": {"N–Mo–N": [110, 134]}, "zero_point_energy_eV": 4.862, "atoms_Å": "Mo 0.000 0.000 0.000; C 3.737 0.691 -0.676; C 2.606 1.689 -0.406; C 2.837 2.476 0.887; C 2.369 2.616 -1.603; N 1.377 0.905 -0.231; H 3.545 0.115 -1.593; H 3.861 -0.004 0.168; H 4.680 1.243 -0.809; H 1.999 3.161 1.086; H 3.754 3.077 0.789; H 2.962 1.798 1.744; H 2.167 2.039 -2.517; H 3.272 3.222 -1.769; H 1.527 3.298 -1.415; N 0.019 -1.525 -1.149; H -0.642 -2.295 -1.064; H 0.733 -1.770 -1.826; N -0.716 0.338 1.738; H -1.457 -0.219 2.157; H -0.350 0.983 2.430"}}, {"species": "Mo(NtBu)(NH2)2⁻", "spin": "doublet", "⟨S²⟩_in_ωB97M-V": 0.76, "spins_relaxed": ["doublet", "quartet"], "electronic_energies_of_other_low_spins_over_this_one_eV": {"quartet": {"ωB97M-V": 0.39, "PBE0-D3(BJ)": 0.31, "r²SCAN-D4": 0.33, "B2GP-PLYP-D3(BJ)": 0.58}}, "starts_relaxed": {"by the learned potential": 68, "by DFT": 6}, "in_ωB97X-D3(BJ)": {"parts": [{"part": "Mo", "count": 1, "Hirshfeld_charge_e": 0.22, "Hirshfeld_spin": 0.97}, {"part": "NtBu", "count": 1, "distances_Å": {"Mo–N": 1.736}, "Hirshfeld_charge_e": -0.53, "Hirshfeld_spin": -0.05}, {"part": "NH2", "count": 2, "distances_Å": {"Mo–N": 2.018}, "Hirshfeld_charge_e": -0.35, "Hirshfeld_spin": 0.04}], "angles_degrees": {"N–Mo–N": [119, 120]}, "zero_point_energy_eV": 4.723, "atoms_Å": "Mo 0.000 0.000 0.000; C 3.742 1.037 -0.738; C 2.494 1.895 -0.467; C 2.719 2.753 0.791; C 2.217 2.807 -1.674; N 1.368 1.034 -0.268; H 3.579 0.418 -1.635; H 3.914 0.357 0.111; H 4.642 1.661 -0.888; H 1.817 3.353 0.995; H 3.584 3.432 0.678; H 2.888 2.098 1.660; H 2.047 2.192 -2.572; H 3.059 3.498 -1.863; H 1.302 3.393 -1.493; N -0.490 -1.415 -1.353; H -1.052 -1.202 -2.168; H 0.134 -2.181 -1.571; N -1.117 0.197 1.667; H -0.864 -0.243 2.543; H -1.652 1.034 1.857"}}], "notes_on_the_results": {"doubts": ["The double hybrid lies 0.64 eV outside the other functionals' range for e⁻ + Mo(NtBu)(NH2)2 → Mo(NH2)2⁻ + NtBu⁺ (rearranged) + e⁻. Either side may be wrong, as where one determinant describes a species badly.", "The methods disagree on the spin of Mo(NtBu)(NH2)2: the triplet is lower in PBE0-D3(BJ) and r²SCAN-D4, by up to 0.17 eV. The relaxed Mo(NtBu)(NH2)2 is taken as the singlet in every method.", "In the reference determinant of B2GP-PLYP-D3(BJ), Mo(NH2)2⁻ is a mixture of spins (⟨S²⟩ is 4.19, against 3.75 for a pure quartet), which makes B2GP-PLYP-D3(BJ) less sure.", "In the reference determinant of B2GP-PLYP-D3(BJ), Mo(NtBu)(NH2)⁺ is a mixture of spins (⟨S²⟩ is 2.29, against 2.00 for a pure triplet), which makes B2GP-PLYP-D3(BJ) less sure.", "In the reference determinant of B2GP-PLYP-D3(BJ), Mo(NtBu)(NH2)⁻ is a mixture of spins (⟨S²⟩ is 2.31, against 2.00 for a pure triplet), which makes B2GP-PLYP-D3(BJ) less sure.", "In the reference determinant of B2GP-PLYP-D3(BJ), Mo(NtBu)(NH2)2 at the anion's structure is a mixture of spins (⟨S²⟩ is 2.20, against 2.00 for a pure triplet), which makes B2GP-PLYP-D3(BJ) less sure."]}, "run_times": ["search over shapes, conformers and spins, with the learned potential OrbMol-v2, 4 runs (7 to 21 atoms): 24 to 127 s each on 4 vCPUs (AMD EPYC).", "ωB97X-D3(BJ) relaxations of a neutral species, with its vibrations, and its single points in four functionals and with spin–orbit coupling, and its ions at that structure, its Hartree–Fock orbitals and its dipole in small fields, in PySCF, 2 runs (18 to 21 atoms): 2,241 to 2,391 s each on 8 vCPUs (AMD EPYC).", "search over the ions' shapes, conformers and spins, with the learned potential OrbMol-v2, 5 runs (3 to 21 atoms): 16 to 246 s each on 4 vCPUs (AMD EPYC, Intel Xeon).", "ωB97X-D3(BJ) relaxations of a cation, with its vibrations, and its single points in four functionals and with spin–orbit coupling, in PySCF, 2 runs (18 to 21 atoms): 971 to 1,825 s each on 8 vCPUs (AMD EPYC).", "ωB97X-D3(BJ) relaxations of an anion, with its vibrations, and its single points in four functionals and with spin–orbit coupling, in PySCF, 2 runs (18 to 21 atoms): 2,618 to 3,077 s each on 8 vCPUs (AMD EPYC, Intel Xeon).", "ωB97X-D3(BJ) relaxations of a neutral species, with its vibrations, and its single points in four functionals and with spin–orbit coupling, and its ions at that structure, its Hartree–Fock orbitals and its dipole in small fields, in PySCF, 3 runs (3 to 14 atoms): 36 to 1,489 s each on 4 vCPUs (AMD EPYC).", "ωB97X-D3(BJ) relaxations of a cation, with its vibrations, and its single points in four functionals and with spin–orbit coupling, in PySCF, 3 runs (3 to 14 atoms): 22 to 688 s each on 4 vCPUs (AMD EPYC).", "ωB97X-D3(BJ) relaxations of an anion, with its vibrations, and its single points in four functionals and with spin–orbit coupling, in PySCF, 3 runs (3 to 14 atoms): 26 to 899 s each on 4 vCPUs (AMD EPYC)."]}